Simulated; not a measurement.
{"formula": "Zr2Ti2Co2In5", "space_group": "P2/m", "property": "relaxed structure and formation energy", "method": {"name": "r²SCAN", "program": "dft", "known_error": "On magnetic metals in our tests, it missed measured formation enthalpies by 0.08 eV per atom and volumes by 2% on average. Its competing phases and elements may have used any of our builds. Put on one zero, their energies agreed within 0.13 meV per atom in nine of ten, but about one magnetic run in fifty ended in another state."}, "notes": ["A learned potential took the relaxation's first steps, and DFT finished it. No distortion of lower symmetry was looked for, except any that an order of spins or orbitals brings, so the crystal may be unstable against one.", "The hull is built from a list of measured and predicted phases of these elements, in the same method. Most of those were relaxed by a learned potential and then loosely by DFT, which in a few left the potential's cell as it was.", "In our tests the cohesive energies of 22 transition metals missed by 0.4 eV per atom on average, and a compound carries its elements' errors in proportion.", "The states at the Fermi level are averaged over about 0.1 eV.", "A label such as In1 counts that element's sites, in the structure's order.", "Our list of phases has no other structure of this formula, so none was compared.", "r²SCAN puts the magnetic metals Cr, Fe and Co too low in energy beside many of their compounds, so one that has been made can seem unstable, most of all where that element is among its competing phases. In our tests, the formation energies of CoSb, Co₂P, Zr₂Co, HfCo₂, FeGe, FeSi and Cr₃Si lay about 0.1 to 0.2 eV per atom above measured ones, but those of Pt's alloys with Cr or Fe (CrPt₃, FePt, FePt₃ and Fe₃Pt) lay about as far below.", "r²SCAN can give a metal moments that are too large, or that the real one lacks, and can choose the wrong order."], "structure": {"cell": {"a": 7.399, "b": 3.177, "c": 8.99, "beta": 95.58}, "sites": [["Zr", "2m", 0.2954, 0, 0.5649], ["Ti", "2m", 0.3122, 0, 0.1612], ["Co", "2n", 0.4211, 0.5, 0.361], ["In", "1b", 0, 0.5, 0], ["In", "2n", 0.042, 0.5, 0.3272], ["In", "2n", 0.3528, 0.5, 0.8682]], "relaxed_in": "r²SCAN", "before_relaxation": {"source": "a calculated one, made by putting other elements into a structure from the Materials Project or the Crystallography Open Database and relaxing it with the learned potential PET-OMat", "space_group": "P2/m", "cell": {"a": 7.444, "b": 3.223, "c": 8.957, "beta": 95.71}, "sites": [["Zr", "2m", 0.2986, 0, 0.5663], ["Ti", "2m", 0.311, 0, 0.1721], ["Co", "2n", 0.4176, 0.5, 0.3605], ["In", "1b", 0, 0.5, 0], ["In", "2n", 0.0379, 0.5, 0.3311], ["In", "2n", 0.3547, 0.5, 0.8705]]}}, "values": {"formation_energy_eV_per_atom": -0.339, "energy_above_hull_meV_per_atom": 41, "cohesive_energy_eV_per_atom": 4.17, "band_gap_eV": 0.0, "states_at_fermi_level_per_eV_per_atom": 0.35, "unenhanced_sommerfeld_coefficient_mJ_per_K2_per_mol_of_atoms": 0.83, "density_g_per_cm3": 7.66, "volume_Å3_per_atom": 19.12, "magnetic_order": "antiferromagnetic", "kind_of_order_is_decided_in_this_method": true, "net_moment_μB_per_formula_unit": 0.0, "dimensions_of_bonding": 3, "is_polar": false, "nearest_neighbours_Å": {"Ti–Co": 2.47, "Zr–Co": 2.66, "Co–In": 2.78, "In–In": 2.93}, "neighbours": {"Zr": "4 Co at 2.66 Å, 6 In (2 at 3.13, 2 at 3.15 and 2 at 3.19 Å) and 3 Zr (2 at 3.18 and 1 at 3.35 Å)", "Ti": "2 Co at 2.47 Å (80° apart), 8 In (2 at 2.98, 4 at 3.05 and 2 at 3.12 Å) and 2 Ti at 3.18 Å", "Co": "2 Ti at 2.47 Å, 1 Co at 2.65 Å, 4 Zr at 2.66 Å and 2 In at 2.78 and 2.79 Å", "In1": "6 In (2 at 2.93, 2 at 2.97 and 2 at 3.18 Å) and 4 Ti at 3.05 Å", "In2": "1 Co at 2.79 Å, 5 In at 2.93 to 3.26 Å, 2 Ti at 3.05 Å and 4 Zr (2 at 3.13 and 2 at 3.19 Å)", "In3": "1 Co at 2.78 Å, 5 In at 2.97 to 3.26 Å, 4 Ti (2 at 2.98 and 2 at 3.12 Å) and 2 Zr at 3.15 Å"}, "shortest_distances_of_other_pairs_Å": {"Zr–Ti": 3.62}, "lowest_mixture_of_other_formulas": [{"formula": "Zr2In5", "space_group": "P4/mbm", "share_of_atoms": 0.636, "formation_energy_eV_per_atom": -0.363, "structure_is_by_analogy": true}, {"formula": "TiCo", "space_group": "Pm-3m", "share_of_atoms": 0.364, "formation_energy_eV_per_atom": -0.408, "structure_is_from": "the Materials Project"}], "energy_above_that_mixture_meV_per_atom": 41}, "notes_on_the_results": {"notes": ["The formation energy is relative to ω-Zr (lower in r²SCAN than its usual form), ω-Ti (lower in r²SCAN than its usual form), ferromagnetic fcc Co (lower in r²SCAN than its usual form) and tetragonal In."]}, "run_times": {"relaxation_and_ground_state": ["The learned potential PET-OMat, first guess at the structure, which DFT may not use (11 atoms): 8 s on 4 vCPUs (AMD EPYC).", "r²SCAN single point, 2 runs (11 atoms): 13 s (216 k-points, light settings) and 25 s (48 k-points, spin-polarised) on 4 vCPUs (AMD EPYC).", "r²SCAN single point, 21 runs (spin-polarised): from 15 s (11 atoms, 240 k-points, light settings) to 47 s (22 atoms, 234 k-points) on 16 vCPUs (AMD EPYC), summing to 9.4 min.", "r²SCAN relaxation, 2 runs (spin-polarised): 42 s (22 atoms, 96 k-points, 5 steps) and 59 s (11 atoms, 180 k-points, 7 steps) on 16 vCPUs (AMD EPYC).", "r²SCAN single point with band energies (22 atoms, 234 k-points, bands at 188 k-points, spin-polarised): 93 s on 16 vCPUs (AMD EPYC).", "Together these used 3.4 vCPU-hours."]}}